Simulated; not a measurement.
{"formula": "Ag2Zn", "space_group": "I4/mmm", "property": "optical response and colour of a metal", "method": {"name": "r²SCAN", "program": "dft", "known_error": "In our tests on 21 metals, its reflectance near 633 nm missed the measured one by 4 percentage points in the median, but by 19 to 28 in copper, TiN and AuAl₂, and in an earlier test by 38 in VN."}, "notes": ["The spectrum is that of independent particles, without local fields or spin–orbit coupling. The free electrons' damping isn't calculated, but taken as 0.1 eV. The transitions between bands are smeared by 0.1 eV, and their lifetimes, which would smooth peaks and dips, are left out.", "A reflectance is a flat surface's at normal incidence, and the colour is that of its mirror reflection in daylight. They and ε are means over polarisations. The film is free-standing and has that mean ε, and the sunlight is AM1.5G. The sphere is far smaller than the wavelength, and a value for a range is a mean over photon energy. The dip is the lowest clear local minimum from 390 to 750 nm, and its place is only rough.", "r²SCAN puts the filled d bands of Ag too high, so any transitions from them begin too low, in a true metal by some tenths of an eV.", "The lowest plasmon is taken as the first energy at which ε₁ rises through zero with an ε₂ under 2, or under 5 if that zero is sharp."], "values": {"unscreened_plasma_energy_of_free_electrons_eV": 9.03, "least_unscreened_plasma_energy_over_polarisations_eV": 8.17, "polarisation_of_plasmon_and_onset": "across c", "lowest_plasmon_eV": null, "interband_onset_eV": null, "reflectance_percent": {"450 nm": 63, "550 nm": 92, "633 nm": 95, "650 nm": 95}, "permittivity_at_633_nm": {"ε1": -20, "ε2": 2.7}, "dip_in_reflectance": {"wavelength_nm": 420, "reflectance_percent": 42}, "interband_ε2": {"0.5 eV": 15, "0.75 eV": 30, "1 eV": 26, "1.25 eV": 10, "1.5 eV": 4.6, "2 eV": 1.5, "3 eV": 5.3, "5 eV": 3.6}, "plasmonic_quality_−ε1/ε2_at_633_nm": 7.4, "colour_CIELAB": {"L*": 97, "a*": -7, "b*": 20, "C*": 22}, "sunlight_absorbed_by_an_opaque_piece_percent": 12, "daylight_through_a_10_nm_film_percent": 52, "width_of_hyperbolic_range_eV": 0.0, "absorption_of_a_small_sphere_in_water_um2_per_um3": {"400 to 700 nm": 33, "700 to 1350 nm": 0.68}, "mean_interband_ε2_from_800_to_2500_nm": 19}, "structure": {"cell": {"a": 3.135, "c": 9.814}, "sites": [["Ag", "4e", 0, 0, 0.3434], ["Zn", "2a", 0, 0, 0]], "relaxed_in": "r²SCAN", "starting_structure": "a calculated one from the Alexandria database"}, "ground_state": {"method": "r²SCAN", "program": "dft", "energy_above_hull_meV_per_atom": 14, "magnetic_order": "none"}, "notes_on_the_results": {"notes": ["The free electrons' plasma energy is 9.03 eV (9.4 across c and 8.2 along c). The plasmon is given for light polarised across c, where the crystal conducts best. That polarisation's ε₁ first rises through zero at 6.90 eV, but with an ε₂ of 2.2 that is too damped to count as a plasmon. With such a loss a zero counts only if its width is under a fifth of its energy, and this one's width is 4.61 eV. That polarisation has no plasmon up to 22 eV.", "Up to 8 eV, the mean ε₂ of the transitions between bands has local peaks of 34 at 0.8 eV and 6.7 at 3.4 eV. For light polarised across c, the ε₂ of the transitions between bands is already over 1 at 0.3 eV, the lowest energy that is looked at, so no onset is given. But it falls under 1 higher up. Counting only energies below 5 eV, it stays there longest from 1.68 eV, and that stretch ends at 2.34 eV.", "At 633 nm, depending on the polarisation, it reflects 96% across c and 92% along c, a contrast of 4 points.", "Between 0.5 and 5 eV, a small sphere of it in water absorbs with its most prominent peak at 2.78 eV, where its cross-section for each volume is 103 μm² per μm³ and ε is −4.2 + 1.9i for the polarisation that absorbs most. The sphere's plasmon needs ε₁ near −3.5 and a small ε₂.", "From 6.90 eV to 7.08 eV, ε₁ is negative for one polarisation and positive for another. But to count as hyperbolic it has to be larger in size than ε₂ in both, and no such range is 0.05 eV wide. Within that stretch it comes nearest at 7.00 eV, where ε is 0.10 + 2.2i across c and −0.09 + 2.0i along c.", "The remaining notes are on the crystal's structure and ground state.", "The crystal's relaxation began in space group Immm with 3 atoms in the primitive cell, and ended within 0.03 Å of the higher symmetry of space group I4/mmm.", "The crystal lies 14 meV per atom above another structure of this formula, one from Alexandria in space group P-62m."]}, "run_times": {"this_property": ["r²SCAN single point with independent-particle optics (3 atoms, 1,200 k-points, 300-point k-mesh for the optics, 42 bands, k·p interpolation between the k-points): 45 s on 4 vCPUs (Intel Xeon)."]}}